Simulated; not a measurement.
{"formula": "Cu2ZnSnSe4", "space_group": "I-42m", "property": "relaxed structure and ground state", "method": {"name": "r²SCAN+rVV10", "program": "dft", "spin_orbit_shift_from": {"band gap": "r²SCAN+rVV10+SOC", "formation energy": "r²SCAN+rVV10+SOC"}, "in_general": "The crystal is relaxed with density functional theory in a plane-wave PAW code, using r²SCAN+rVV10, with spin. That is r²SCAN, a meta-GGA functional, with the nonlocal rVV10 term for dispersion forces. DFT starts from a learned potential's guess (PET-MAD or PET-OMat) where that lies near the starting structure, and from the starting structure too where the guess goes far. A few collinear magnetic orders are tried wherever a moment survives, and the relaxation keeps the starting symmetry unless such an order lowers it. All this is at 0 K, for perfectly ordered crystals, without zero-point energy, spin–orbit coupling or a Hubbard U."}, "structure": {"cell": {"a": 5.662, "c": 11.362}, "sites": [["Cu", "4d", 0, 0.5, 0.25], ["Zn", "2a", 0, 0, 0], ["Sn", "2b", 0, 0, 0.5], ["Se", "8i", 0.2407, 0.2407, 0.1345]], "relaxed_in": "r²SCAN+rVV10", "starting_structure": "a calculated one from the Materials Project", "before_relaxation": {"space_group": "I-42m", "cell": {"a": 5.758, "c": 11.521}, "sites": [["Cu", "4d", 0, 0.5, 0.25], ["Zn", "2a", 0, 0, 0], ["Sn", "2b", 0, 0, 0.5], ["Se", "8i", 0.2409, 0.2409, 0.1352]]}}, "values": {"volume_Å3_per_atom": 22.77, "density_g_per_cm3": 5.72, "formation_energy_eV_per_atom": -0.457, "cohesive_energy_eV_per_atom": 3.48, "band_gap_eV": 0.0, "formation_energy_with_spin_orbit_eV_per_atom": -0.455, "band_gap_with_spin_orbit_eV": 0.0, "magnetic_order": "none"}, "notes_on_the_results": {"notes": ["Relaxed Cu₂ZnSnSe₄: space group I-42m, 8 atoms in the primitive cell, 22.77 Å³ per atom, 5.72 g/cm³", "Neighbours: Cu has 4 Se at 2.39 Å [CuSe₄ tetrahedron, angles 107 to 114°]. Zn has 4 Se at 2.46 Å [ZnSe₄ tetrahedron, angles 103 to 113°]. Sn has 4 Se at 2.58 Å [SnSe₄ tetrahedron]. Se has 2 Cu at 2.39 Å, 1 Zn at 2.46 Å and 1 Sn at 2.58 Å.", "Formation energy: −0.457 eV per atom, from fcc Cu (space group Fm-3m), hcp Zn (space group P6_3/mmc), grey Sn (space group Fd-3m) and trigonal Se (space group P3_121).", "Magnetism: no moments. No lower state came from starting with parallel spins.", "Band gap (r²SCAN+rVV10): none, or under 0.05 eV, as the valence and conduction bands touch or nearly do. The density of states at the Fermi level, averaged over about 0.1 eV, is under 0.02 per eV per atom.", "Band gap in r²SCAN+rVV10, with spin–orbit coupling: none, or at most 0.05 eV. Without it there is none, as the valence and conduction bands touch. The coupling hardly changes the density of states at the Fermi level.", "In r²SCAN+rVV10 the coupling raises the formation energy by 0.002 eV per atom, to −0.455."], "on_the_method": {"caveats": ["This is the stannite ordering. Neutron studies find the kesterite ordering, with Cu and Zn partly mixed."]}}, "run_times": {"this_calculation": ["r²SCAN+rVV10 single point, 5 runs (8 atoms): from 16 s (200 k-points, light settings) to 67 s (200 k-points, spin-polarised, light settings) on 4 vCPUs, summing to 3.0 min.", "r²SCAN+rVV10 relaxation (8 atoms, 200 k-points, 5 steps): 23 s on 16 vCPUs (AMD EPYC).", "r²SCAN+rVV10 single point with band energies, 2 runs (8 atoms, 245 k-points): 12 s (bands at 105 k-points) and 25 s (bands at 392 k-points) on 16 vCPUs (AMD EPYC).", "r²SCAN+rVV10 single point with band energies (8 atoms, 245 k-points, bands at 3 k-points): 18 s on 4 vCPUs (AMD EPYC).", "r²SCAN+rVV10 single point with density of states (8 atoms, 5×5×5 k-mesh, 10×10×10 k-mesh for the density of states): 47 s on 4 vCPUs (AMD EPYC).", "r²SCAN+rVV10+SOC single point with density of states (8 atoms, 5×5×5 k-mesh, 10×10×10 k-mesh for the density of states): 55 s on 16 vCPUs (AMD EPYC).", "r²SCAN+rVV10+SOC single point with band energies (8 atoms, 5×5×5 k-mesh, bands at 9 k-points): 24 s on 16 vCPUs (AMD EPYC).", "Together these used 53 vCPU-minutes."]}}